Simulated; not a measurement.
{"formula": "LaSb", "space_group": "Fm-3m", "property": "optical response and colour of a metal", "method": {"name": "r²SCAN+rVV10", "program": "dft", "known_error": "In our tests on 21 metals, its reflectance near 633 nm missed the measured one by 4 percentage points in the median, but by 19 to 28 in copper, TiN and AuAl₂, and in an earlier test by 38 in VN."}, "notes": ["The spectrum is that of independent particles, without local fields or spin–orbit coupling. The free electrons' damping isn't calculated, but taken as 0.1 eV. The transitions between bands are smeared by 0.1 eV, and their lifetimes, which would smooth peaks and dips, are left out.", "A reflectance is a flat surface's at normal incidence, and the colour is that of its mirror reflection in daylight. They and ε are means over polarisations. The film is free-standing and has that mean ε, and the sunlight is AM1.5G. The sphere is far smaller than the wavelength, and a value for a range is a mean over photon energy. The dip is the lowest clear local minimum from 390 to 750 nm, and its place is only rough.", "r²SCAN+rVV10 misplaces the f levels of La, so the transitions from or to them are unreliable."], "caution": "Some of these results are doubtful; see the notes after them.", "structure": {"cell": {"a": 6.532}, "sites": [["La", "4a", 0, 0, 0], ["Sb", "4b", 0.5, 0.5, 0.5]], "relaxed_in": "r²SCAN+rVV10", "starting_structure": "a measured one from the Crystallography Open Database"}, "values": {"unscreened_plasma_energy_of_free_electrons_eV": null, "lowest_plasmon_eV": null, "interband_onset_eV": 0.32, "reflectance_percent": {"450 nm": 38, "550 nm": 37, "633 nm": 35, "650 nm": 35}, "permittivity_at_633_nm": {"ε1": 9.1, "ε2": 9.0}, "dip_in_reflectance": {"wavelength_nm": 650, "reflectance_percent": 35}, "interband_ε2": {"0.5 eV": 6.3, "0.75 eV": 12, "1 eV": 11, "1.25 eV": 12, "1.5 eV": 11, "2 eV": 9.0, "3 eV": 11, "5 eV": 11}, "colour_CIELAB": {"L*": 67, "a*": -1, "b*": -1, "C*": 2}, "sunlight_absorbed_by_an_opaque_piece_percent": 62, "daylight_through_a_10_nm_film_percent": 39, "absorption_of_a_small_sphere_in_water_um2_per_um3": {"400 to 700 nm": 11, "700 to 1350 nm": 4.9}, "mean_interband_ε2_from_800_to_2500_nm": 11}, "ground_state": {"method": "r²SCAN+rVV10", "program": "dft", "energy_above_hull_meV_per_atom": 0, "magnetic_order": "none"}, "notes_on_the_results": {"notes": ["In this method it is a semimetal, whose few free carriers depend on how the Fermi level is smeared. Their plasma energy comes out about 1.0 eV, which is too rough to count as a value, and the plasmon gets none either.", "Up to 8 eV, the mean ε₂ of the transitions between bands has local peaks of 12 at 1.3 eV, 12 at 3.5 eV, 11 at 5.0 eV and 6.5 at 6.6 eV. It first reaches 1 at 0.32 eV.", "Between 0.5 and 5 eV, a small sphere of it in water absorbs with its most prominent peak at 4.16 eV, where its cross-section for each volume is 46 μm² per μm³ and ε is 0.29 + 7.9i. The sphere's plasmon needs ε₁ near −3.5 and a small ε₂.", "The remaining notes are on the crystal's structure and ground state.", "Spin–orbit coupling takes the ground state's density of states at the Fermi level from 0.07 to 0.10 per eV per atom."]}, "run_times": {"this_property": ["r²SCAN+rVV10 single point with independent-particle optics (2 atoms, 1,024 k-points, 32 empty bands): 18 s on 4 vCPUs (AMD EPYC)."]}}